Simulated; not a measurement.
{"formula": "CuZn2AlTe4", "space_group": "I-42m", "property": "point defect", "of": {"defect": "Ce on Cu's site"}, "method": {"name": "r²SCAN+rVV10 supercell at one k-point, searched from several starting structures in PBEsol, corrected for its size, and set against HSE06's band edges", "program": "VASP 6.6.1, with our DFT code for the band edges and the permittivity, and pydefect 0.10.1 for the correction", "known_error": "Levels of a 4f shell weren't checked against measurement, but in r²SCAN Eu's lay 1.1 and 2.9 eV nearer the valence band, in two crystals, than an empirical model of spectra puts them; formation energies were 0.5 eV off for Schottky and Frenkel pairs, nearly all in halides, and a like calculation of neutral oxygen vacancies was 0.8 eV off."}, "notes": ["Charges from +3 to −3 were calculated, in a supercell of 48 atoms whose images lie 11.3 Å apart. There, at one mean-value k-point, away from Γ, VASP relaxed 31 defect structures with PBEsol, and then, with r²SCAN+rVV10, the best at each charge that the defect held. A relaxation stops, often at its first step in the second functional, once it is predicted to gain under 4 meV more in the first or 8 meV in the second, and that gain is counted. One that runs out of steps may have up to 50 meV left. The size correction (after Kumagai and Oba) uses a static permittivity of 10.2 to 10.3 by axis.", "The remaining notes are on the crystal's structure and ground state.", "r²SCAN+rVV10 puts Cu's and Ag's filled d levels too high, so such a compound's gap is typically 0.6 to 1.1 eV too narrow, and can close.", "With spin–orbit coupling a gap in r²SCAN+rVV10 is usually too narrow, so it needn't be nearer the real one than the gap without."], "caution": "Some of these results are doubtful; see the notes after them.", "values": {"stable_charges": null, "transition_levels": null, "formation_energy_with_fermi_level_at_valence_band_top_eV": null, "formation_energy_with_fermi_level_in_mid_gap_eV": null}, "structure": {"cell": {"a": 6.049, "c": 12.053}, "sites": [["Cu", "2a", 0, 0, 0], ["Zn", "4d", 0, 0.5, 0.25], ["Al", "2b", 0, 0, 0.5], ["Te", "8i", 0.2457, 0.2457, 0.1226]], "relaxed_in": "r²SCAN+rVV10", "starting_structure": "a calculated one from the Alexandria database"}, "ground_state": {"method": "r²SCAN+rVV10", "program": "our DFT code", "energy_above_hull_meV_per_atom": 0, "magnetic_order": "none"}, "notes_on_the_results": {"notes": ["The band edges are HSE06's, by our DFT code, 2.3 eV apart. Aligned by the mean electrostatic potential, HSE06's valence-band top lies 0.41 eV below r²SCAN+rVV10's, and its conduction-band bottom 0.16 eV above r²SCAN+rVV10's, whose gap is 1.70 eV with the supercell's settings. These values leave out spin–orbit coupling, which narrows the ground state's gap by 0.18 eV. Unless it is said below, a deep level stays put while those edges move, so its depth changes by that edge's shift.", "The defect's levels aren't settled, since at a charge of +2, −1 and −3 a run didn't finish or didn't settle.", "The study goes on without counting those runs of the defect, so none of the numbers below is settled. As the Fermi level rises through the gap, the defect's charge goes from +2 to 0, then −2. (+2/0) lies 1.33 eV above the valence-band top and 0.93 eV below the conduction-band bottom. It takes more than one electron at once (negative U), and there the charge +1 lies 0.30 eV higher. (0/−2) lies 2.10 eV above the valence-band top and 0.16 eV below the conduction-band bottom. It takes more than one electron at once (negative U), and there the charge −1 lies 0.47 eV higher.", "At a charge of +2, with one unpaired electron and 95% of the atoms' spin on one Ce, it has 6 Te at 3.01 to 3.47 Å, 2 Zn at 3.16 to 3.21 Å and 1 Al at 3.16 Å, where Cu had 4 Te at 2.57 Å, and lies 1.9 Å off the site. At a charge of 0, with one unpaired electron and 92% of the atoms' spin on one Ce, it has 1 Al at 2.75 Å, 2 Zn at 3.03 to 3.13 Å and 5 Te at 3.07 to 3.31 Å, where Cu had 4 Te at 2.57 Å, and lies 2.3 Å off the site. At a charge of −2, with one unpaired electron and 94% of the atoms' spin on one Ce, it has 4 Te at 2.94 to 3.25 Å, 2 Al at 3.14 to 3.23 Å and 1 Zn at 3.28 Å, where Cu had 4 Te at 2.57 Å, and lies 1.1 Å off the site, and one Al atom has moved 1.6 Å towards the defect's site.", "Formation energy, not settled: 3.74 eV with the Fermi level in mid-gap (1.48 eV at the valence-band top and 3.83 eV at the conduction-band bottom), under the conditions of growth that favour the defect most, with chemical potentials, counted from the elements at 0 K, of −3.80 eV for Ce and 0.00 eV for Cu, in equilibrium with elemental Cu, solid ZnTe from the Materials Project, solid Ce₁₀Te₁₉ from the Materials Project and solid ZnAl₂Te₄ from the Materials Project.", "At a charge of +1 the defect can capture an electron from the conduction-band bottom, which frees 1.23 eV. Its luminescence isn't settled, since its levels aren't, so these numbers are only for information. The atoms then move, by 5.4 amu^½ Å in mass-weighted distance, and give 0.13 eV to phonons, so the emission peaks at 1.10 eV. Of that relaxation, 0.04 eV is the correction for the cell's size, mostly for the ions' polarisation beyond it. The motion and its forces are only those within the cell. By the forces that set off that motion, the phonons' mean energy is 23 meV, and so the Huang–Rhys factor is 5.6. That makes the band 0.13 eV wide at half its height in the cold, and 0.20 eV at 300 K. The two states' parabolas cross 2.4 eV up, which is the classical barrier to capture without light. Any error in HSE06's gap passes into these energies. This capture is at the level (+1/0), 1.03 eV above the valence-band top and 1.23 eV below the conduction-band bottom. That isn't among the levels above, since the state at a charge of +1 misses being stable by 0.30 eV where it comes nearest. In that state, it has 1 Al at 2.82 Å, 6 Te at 3.03 to 3.43 Å and 2 Zn at 3.11 to 3.14 Å, where Cu had 4 Te at 2.57 Å, and lies 2.2 Å off the site.", "At a charge of +2, −1 and −3 at least one starting structure didn't settle, or rearranged the whole cell, and is left out. Where Ce has a partly filled d or f shell, its levels are less sure, since r²SCAN misplaces such a shell. Spin–orbit coupling is left out, though it is strong in the f shell of Ce. That near the conduction-band bottom, and at so high a charge, (0/−2) may not lie in the gap at all, given the error of the correction for the cell's size.", "At a charge of 0 it has moved so far that it is really an interstitial beside a vacancy. Only the nearest neighbours are listed, so longer bonds may be left out."]}, "run_times": {"this_property": ["Our DFT code, r²SCAN single point, 2 runs (8 atoms): 7 s (75 k-points) and 10 s (200 k-points) on 4 vCPUs (AMD EPYC).", "Our DFT code, r²SCAN single point with band energies, 3 runs (8 atoms, 75 k-points): from 7 s (bands at 13 k-points) to 11 s (bands at 49 k-points) on 4 vCPUs (AMD EPYC), summing to 27 s.", "Our DFT code, HSE06 single point with band energies (8 atoms, 75 k-points, bands at 4 k-points): 73 s on 16 vCPUs (AMD EPYC).", "Our DFT code, r²SCAN DFPT Γ-point phonons, permittivity and Born charges with their ground state (8 atoms, 75 k-points, 7×7×7 k-mesh for the density and further k-points of its own for the field's response): 34 s on 16 vCPUs (AMD EPYC).", "pydefect, finite-size charge corrections, 29 runs: 2 to 3 s each on 4 vCPUs, summing to 62 s.", "Its runs, timed or not, include those on the perfect crystal, and any on an element, but not those behind its hull of competing phases."]}}